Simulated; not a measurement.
{"formula": "Sr4Sn3O10", "space_group": "I4/mmm", "property": "barrier to an ion's migration", "of": {"ion": "Sr", "charge": 2, "mechanism": "interstitial", "path": "the easiest"}, "method": {"name": "a search for hops in the learned potential PET-MAD, which gave no path to be calculated in r²SCAN", "program": "UPET 0.3.1 and ASE 3.30", "known_error": "For insulators' own interstitials we have compared only four barriers with measurements, and plain r²SCAN was 0.2 to 0.4 eV too low for F in three fluorites, and 0.06 for Ag in AgBr."}, "notes": ["Within one search, any second potential only recalculates the energies, with no atom moved, and its figures aren't given here.", "The values leave out spin–orbit coupling.", "The remaining notes are on the crystal's structure and ground state.", "The gap in r²SCAN is typically 20 to 30% too narrow, by our tests."], "structure": {"cell": {"a": 4.063, "c": 28.78}, "sites": [["Sr", "4e", 0, 0, 0.2963], ["Sr", "4e", 0, 0, 0.4304], ["Sn", "2a", 0, 0, 0], ["Sn", "4e", 0, 0, 0.1416], ["O", "4c", 0, 0.5, 0], ["O", "4e", 0, 0, 0.0706], ["O", "4e", 0, 0, 0.2126], ["O", "8g", 0, 0.5, 0.14]], "relaxed_in": "r²SCAN", "starting_structure": "a calculated one from the Open Quantum Materials Database"}, "values": {"barrier_eV": null}, "ground_state": {"method": "r²SCAN", "program": "dft", "energy_above_hull_meV_per_atom": 20, "magnetic_order": "none"}, "notes_on_the_results": {"notes": ["No barrier is given, since the perfect crystal is unstable in the learned potential PET-MAD: relaxed from small random shifts, its atoms end up to 0.4 Å from their sites, and its energy falls by 11 meV per atom, which is too far for the search to follow hops between those sites. That rests on structures that the potential relaxed and DFT didn't."]}, "run_times": {"this_property": ["The learned potential PET-MAD, relaxations and nudged elastic bands for an interstitial's hops, unfinished (69 atoms): 30 s on 16 vCPUs (Intel Xeon)."]}}